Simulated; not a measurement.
{"formula": "Sr16Ru15O48", "space_group": "P-1", "property": "magnetic ground state among collinear orders", "method": {"name": "r²SCAN", "program": "dft", "known_error": "On oxides and halides that come out as metals without a U in our tests, it told rightly whether a magnet has a net moment or is an antiferromagnet in 25 of 44, and gave moments to 32 of 38 that have no magnetic order. Its competing phases and elements may have used any of our builds. Put on one zero, their energies agreed within 0.13 meV per atom in nine of ten, but about one magnetic run in fifty ended in another state."}, "notes": ["The moments are spins alone, and a site's is that within a sphere whose radius is about 0.4 of its atom's shortest bond. That holds only a third to three quarters of a 4d or 5d ion's spin.", "A label such as Ru1 counts that element's sites, in the structure's order.", "Without a U, r²SCAN can turn an insulating oxide or halide with moments into a metal.", "r²SCAN can give a metal moments that are too large, or that the real one lacks, and can choose the wrong order."], "caution": "Some of these results are doubtful; see the notes after them.", "values": {"magnetic_order": "ferrimagnetic", "kind_of_order_is_decided_in_this_method": false, "net_moment_μB_per_formula_unit": 30.0, "magnetisation_T": 0.36, "site_moments_μB": {"Ru1": 1.18, "Ru2": 1.32, "Ru3": 1.14, "Ru4": 1.12, "Ru5": 1.22, "Ru6": 1.29, "Ru7": -0.76, "Ru8": 1.21, "Ru9": 1.23, "Ru10": 1.18, "Ru11": 1.2, "O1": 0.18, "O2": 0.12, "O3": 0.16, "O4": 0.19, "O5": 0.13, "O6": 0.18, "O7": 0.21, "O8": 0.16, "O9": -0.22, "O10": 0.15, "O11": 0.18, "O12": 0.2, "O13": 0.17, "O14": 0.16, "O15": 0.17, "O16": 0.16, "O17": 0.16, "O18": 0.17, "O19": 0.17, "O20": 0.26, "O21": 0.16, "O22": 0.18, "O23": 0.25, "O24": 0.21}, "spin_polarisation_at_fermi_level_percent": -100, "whole_band_gap_of_the_insulating_spin_eV": 0.6, "list_of_orders": [{"order": "the ground state's order (spins opposed in none of the Ru2–Ru8 pairs at 3.87 Å, all of the Ru7–Ru9 pairs at 3.91 Å, none of the Ru1–Ru3 pairs at 3.92 Å, all of the Ru2–Ru7 pairs at 3.92 Å and none of the Ru1–Ru4 pairs at 3.93 Å)", "energy_meV_per_magnetic_atom": -4.8}, {"order": "parallel spins", "energy_meV_per_magnetic_atom": 0}, {"order": "spins opposed in all of the Ru2–Ru8 pairs at 3.87 Å, all of the Ru7–Ru9 pairs at 3.91 Å, none of the Ru1–Ru3 pairs at 3.92 Å, none of the Ru2–Ru7 pairs at 3.92 Å and none of the Ru1–Ru4 pairs at 3.93 Å", "energy_meV_per_magnetic_atom": 11.3}, {"order": "spins opposed in all of the Ru2–Ru8 pairs at 3.87 Å, all of the Ru7–Ru9 pairs at 3.91 Å, all of the Ru1–Ru3 pairs at 3.92 Å, all of the Ru2–Ru7 pairs at 3.92 Å and all of the Ru1–Ru4 pairs at 3.93 Å", "energy_meV_per_magnetic_atom": 117}]}, "structure": {"cell": {"a": 7.85, "b": 7.846, "c": 15.747, "alpha": 89.88, "beta": 90.1, "gamma": 89.65}, "sites": [["Sr", "2i", 0.2609, 0.2411, 0.1261], ["Sr", "2i", 0.2389, 0.7639, 0.8729], ["Sr", "2i", 0.2353, 0.2611, 0.8744], ["Sr", "2i", 0.2589, 0.7389, 0.125], ["Sr", "2i", 0.2687, 0.7291, 0.6157], ["Sr", "2i", 0.2593, 0.74, 0.3845], ["Sr", "2i", 0.2712, 0.264, 0.616], ["Sr", "2i", 0.2625, 0.2676, 0.3842], ["Ru", "1a", 0, 0, 0], ["Ru", "1b", 0, 0, 0.5], ["Ru", "1c", 0, 0.5, 0], ["Ru", "1d", 0.5, 0, 0], ["Ru", "1e", 0.5, 0.5, 0], ["Ru", "1f", 0.5, 0, 0.5], ["Ru", "1g", 0, 0.5, 0.5], ["Ru", "2i", -0.0003, 0.0028, 0.7459], ["Ru", "2i", -0.0002, 0.4975, 0.2517], ["Ru", "2i", 0.4999, 0.5008, 0.7503], ["Ru", "2i", 0.5003, 0.998, 0.2505], ["O", "2i", -0.0211, 0.4711, 0.1256], ["O", "2i", -0.0135, 0.4598, 0.6268], ["O", "2i", 0.0254, 0.0287, 0.1258], ["O", "2i", 0.0306, 0.0449, 0.6235], ["O", "2i", 0.0059, 0.7546, 0.5224], ["O", "2i", 0.0301, 0.7496, 0.0135], ["O", "2i", 0.0356, 0.7513, 0.7331], ["O", "2i", 0.0313, 0.7483, 0.2331], ["O", "2i", 0.238, 0.495, 0.504], ["O", "2i", 0.2485, 0.0046, 0.4817], ["O", "2i", 0.2496, 0.0299, 0.9862], ["O", "2i", 0.2489, 0.0339, 0.2663], ["O", "2i", 0.2508, 0.4689, 0.012], ["O", "2i", 0.2493, 0.4653, 0.2394], ["O", "2i", 0.2494, 0.0313, 0.7658], ["O", "2i", 0.2495, 0.4657, 0.7427], ["O", "2i", 0.4644, 0.7511, 0.2597], ["O", "2i", 0.4688, 0.7494, 0.9862], ["O", "2i", 0.4686, 0.7509, 0.7622], ["O", "2i", 0.4968, 0.7605, 0.4952], ["O", "2i", 0.4646, 0.9838, 0.626], ["O", "2i", 0.4696, 0.9793, 0.1255], ["O", "2i", 0.5114, 0.5118, 0.6342], ["O", "2i", 0.5204, 0.5274, 0.1229]], "relaxed_in": "r²SCAN", "starting_structure": "a calculated one from the Materials Project"}, "ground_state": {"method": "r²SCAN", "program": "dft", "energy_above_hull_meV_per_atom": 12}, "notes_on_the_results": {"notes": ["By their coarse meshes of k-points, the list's energies can be several meV off.", "The polarisation is averaged over about 0.1 eV, and is negative since it favours the minority spin.", "The crystal's relaxation moved far from the starting structure.", "The magnetic order is undecided, since the lowest states are too close to rank with confidence. One of them has a net moment of 34.0 μB per formula unit, and the values are for another. Spins are parallel out to 3.87 Å, and opposed in all of the Ru7–Ru9 pairs at 3.91 Å and in none of the Ru10–Ru11 pairs at 3.91 Å. The pairs that O bridges at over 140° are Ru–O–Ru at 3.87 to 4.00 Å (156 to 164°), all parallel; and Ru–O–Ru at 3.93 Å (157 to 164°), 1/9 opposed.", "This is the lowest state found from 106 collinear starts. The list's distances and energies, per Ru, are from rougher runs with fewer k-points, on one structure close to the final one. With the two compared states relaxed and with the full k-points, this state lies 1.5 meV per Ru below parallel spins. The list leaves out further states, from +12.8 up.", "It is a half-metal, with its gap in the majority spin.", "The ground state leaves out spin–orbit coupling, which is strong on Ru, and can change or remove the moments, and with them the order and any gap."]}}